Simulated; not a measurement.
{"material": "amorphous Si₅₄Al₃₁Zr₈Ca₇ oxynitride with 48% N", "family": "silicate glasses and oxynitrides", "design": {"base": "Si", "second": "Al", "second_percent": 31, "third": "Ca", "third_percent": 7, "fourth": "Zr", "fourth_percent": 8, "nitrogen": 48}, "nominal_atomic_percent": {"Al": 12.75, "Ca": 2.88, "N": 28.26, "O": 30.61, "Si": 22.21, "Zr": 3.29}, "method": "One cell of this glass, which learned potentials quenched from the melt and DFT then relaxed. One cell's values scatter about the glass's. Springs kept the hot anions from pairing. So fast a quench leaves more disorder than a real glass has, and the composition may really crystallise or unmix. VASP then calculated the cells in r²SCAN+rVV10 at one k-point, without spin. A cell counts as relaxed if no force is over 0.15 eV/Å. A learned potential proposes how the ions follow a strain or a field, and directions in which it slides are pinned. That can leave one cell's modulus a fifth too high. The moduli are Voigt's averages, an upper bound. Neighbours are counted within 1.32 times the cation's usual distance to its three nearest anions, and their means are over the cations. The mean bond length averages each kind of bond's median. The formation energy is from the elements' crystals and molecules, whose runs had their own cutoff and k-meshes, with no correction. The electrons' responses are plain r²SCAN's. The spectrum is of independent electrons on a finer mesh, with the empty bands raised by HSE06's shift. Tauc's line is fitted where α is 30,000 to 200,000 per cm, and no gap is given where it ends well below the cells' lowest transitions. The index is at 633 nm, from ε∞ in a finite field, with that spectrum's dispersion.", "check_against_measurements": {"summary": "Against measurements on dense films and bulk glasses of oxides and oxynitrides, this method's mean error, and its root-mean-square error in a change, were: density 1% low and 5% (45 cases); Young's modulus 18% low and 21% (29 cases); index 1% high and 3% (34 cases); dielectric constant κ 3% low and 37% (76 cases); Tauc gap 13% low and 23% (31 cases, and 1 with no value). Over amorphous materials of all sorts, they were 1% high and 2% for 50 bond lengths, and 1% high and 13% for 53 coordination numbers. No formation energy or thermal conductivity was compared.", "properties": {"density": {"bar": "met", "least_change_taken_as_resolved": "12%"}, "Young's modulus": {"bar": "missed, with an error in a change of 21% (23% among films), against a bar of 11% and 64% for predicting no change", "least_change_taken_as_resolved": "26%"}, "refractive index": {"bar": "missed, with an error in a change of 4.1% among films, against a bar of 3.5% and 19% for predicting no change", "least_change_taken_as_resolved": "7%"}, "dielectric constant κ": {"bar": "missed, with an error in a change of 37% (45% among films), against a bar of 15% and 90% for predicting no change", "least_change_taken_as_resolved": "45%"}, "Tauc gap": {"bar": "missed, with an error in a change of 23%, against a bar of 9% and 39% for predicting no change", "least_change_taken_as_resolved": "26%"}, "mean bond length": {"bar": "missed, with an error in a change of 2.7% among films, against a bar of 2% and 22% for predicting no change", "least_change_taken_as_resolved": "4%"}, "mean coordination number": {"bar": "missed, with an error in a change of 13% (15% among films), against a bar of 10% and 69% for predicting no change", "least_change_taken_as_resolved": "17%"}}}, "atoms_in_the_cell": {"Al": 13, "Ca": 3, "N": 29, "O": 31, "Si": 22, "Zr": 4}, "density_g_per_cm3": 3.25, "youngs_modulus_gpa": 174.303, "mean_coordination": 4.5, "mean_bond_length_angstrom": 1.892, "formation_energy_ev_per_atom": -2.19, "bulk_modulus_gpa": 124.013, "shear_modulus_gpa": 68.854, "failures": [], "structure_from_the_learned_potential": {"cubic_cell_side_angstrom": 10.646, "positions_angstrom": {"Al": [[0.239, 5.892, 0.217], [6.056, 10.063, 9.123], [8.425, 0.463, 0.304], [5.458, 0.626, 1.272], [4.047, 8.729, 6.024], [3.08, 6.084, 0.634], [5.607, 2.776, 3.701], [2.855, 10.175, 8.504], [6.799, 10.197, 6.017], [3.287, 3.814, 6.418], [6.374, 5.253, 0.444], [3.945, 7.736, 8.884], [2.643, 1.423, 3.155]], "Ca": [[6.863, 7.35, 8.241], [0.775, 9.476, 5.684], [0.66, 2.167, 7.492]], "N": [[4.175, 7.249, 4.692], [9.015, 0.445, 2.056], [10.413, 3.516, 5.493], [5.441, 8.387, 9.754], [10.232, 8.536, 7.991], [7.255, 4.237, 1.762], [4.121, 7.422, 1.439], [2.3, 4.337, 4.926], [6.862, 6.988, 0.919], [4.498, 0.301, 8.772], [7.723, 10.258, 4.432], [9.664, 10.455, 9.704], [1.826, 4.397, 7.466], [6.625, 1.61, 2.57], [8.874, 2.016, 4.327], [5.021, 10.281, 5.753], [0.613, 6.355, 9.027], [0.212, 6.31, 6.1], [2.587, 8.825, 9.73], [7.487, 9.848, 7.745], [5.462, 2.365, 0.508], [8.794, 6.177, 7.703], [3.466, 1.95, 6.668], [0.77, 1.48, 3.154], [8.27, 2.285, 0.143], [0.891, 10.294, 0.972], [4.681, 7.478, 7.228], [7.812, 3.948, 6.806], [4.917, 4.71, 6.424]], "O": [[7.124, 4.974, 9.405], [1.474, 7.053, 0.76], [10.005, 0.338, 6.948], [2.726, 3.181, 2.411], [3.504, 0.753, 1.623], [8.986, 6.187, 2.605], [2.772, 5.799, 2.683], [9.745, 4.618, 0.466], [3.449, 2.822, 9.13], [5.219, 9.543, 1.599], [2.5, 0.267, 4.666], [8.281, 8.567, 2.429], [4.223, 1.756, 4.073], [9.599, 7.324, 0.369], [0.291, 2.233, 10.465], [2.633, 9.377, 6.93], [2.516, 8.58, 3.037], [4.568, 4.917, 0.552], [9.036, 8.06, 5.017], [4.751, 4.285, 3.547], [1.874, 4.668, 10.513], [5.816, 2.53, 7.841], [8.185, 4.568, 4.301], [6.779, 10.644, 0.004], [1.512, 0.588, 8.986], [9.518, 3.63, 8.784], [6.69, 6.633, 5.778], [10.426, 9.595, 3.583], [10.054, 3.783, 2.761], [3.311, 6.15, 9.316], [6.479, 2.695, 5.23]], "Si": [[9.256, 10.001, 8.002], [1.957, 5.287, 8.91], [10.425, 2.632, 3.88], [3.854, 0.812, 5.417], [5.05, 6.389, 5.956], [8.577, 3.294, 5.389], [8.307, 4.66, 8.31], [5.564, 8.104, 0.781], [8.651, 4.608, 2.647], [8.832, 9.131, 3.836], [9.596, 3.191, 10.394], [6.137, 3.544, 6.612], [3.136, 4.39, 3.468], [7.997, 0.921, 3.361], [6.991, 2.682, 1.161], [10.643, 0.143, 2.418], [3.512, 7.281, 3.124], [0.966, 4.795, 5.927], [8.412, 7.271, 1.503], [4.35, 1.851, 8.163], [10.361, 6.856, 7.667], [0.47, 0.622, 10.236]], "Zr": [[0.507, 8.463, 9.95], [8.615, 6.219, 5.548], [3.651, 3.088, 0.44], [2.964, 9.354, 1.223]]}}, "structure_relaxed_by_dft": {"cubic_cell_side_angstrom": 10.638, "positions_angstrom": {"Al": [[0.252, 5.885, 0.221], [6.053, 10.054, 9.118], [8.416, 0.461, 0.3], [5.439, 0.636, 1.269], [4.043, 8.717, 6.005], [3.075, 6.074, 0.64], [5.609, 2.779, 3.7], [2.847, 10.158, 8.498], [6.804, 10.181, 6.009], [3.274, 3.799, 6.423], [6.359, 5.259, 0.43], [3.952, 7.721, 8.875], [2.644, 1.429, 3.159]], "Ca": [[6.866, 7.359, 8.2], [0.771, 9.472, 5.687], [0.606, 2.176, 7.51]], "N": [[4.178, 7.243, 4.683], [9.017, 0.452, 2.048], [10.384, 3.524, 5.488], [5.455, 8.368, 9.737], [10.241, 8.539, 7.976], [7.243, 4.243, 1.746], [4.125, 7.413, 1.434], [2.297, 4.327, 4.925], [6.859, 6.983, 0.935], [4.483, 0.297, 8.795], [7.719, 10.244, 4.424], [9.66, 10.436, 9.701], [1.815, 4.388, 7.459], [6.619, 1.613, 2.564], [8.867, 1.998, 4.328], [5.026, 10.265, 5.741], [0.612, 6.35, 9.021], [0.225, 6.315, 6.095], [2.594, 8.803, 9.728], [7.484, 9.833, 7.744], [5.448, 2.372, 0.508], [8.788, 6.185, 7.691], [3.467, 1.94, 6.668], [0.775, 1.48, 3.167], [8.259, 2.283, 0.136], [0.895, 10.286, 0.976], [4.681, 7.471, 7.216], [7.798, 3.955, 6.81], [4.904, 4.699, 6.428]], "O": [[7.111, 4.978, 9.393], [1.479, 7.056, 0.767], [9.991, 0.35, 6.949], [2.722, 3.182, 2.413], [3.497, 0.758, 1.625], [8.981, 6.185, 2.609], [2.773, 5.795, 2.674], [9.74, 4.623, 0.47], [3.447, 2.832, 9.115], [5.198, 9.54, 1.59], [2.511, 0.255, 4.656], [8.291, 8.574, 2.42], [4.224, 1.766, 4.082], [9.6, 7.326, 0.371], [0.284, 2.233, 10.434], [2.639, 9.372, 6.919], [2.511, 8.564, 3.031], [4.564, 4.914, 0.546], [9.029, 8.044, 5.026], [4.755, 4.287, 3.546], [1.871, 4.675, 10.516], [5.818, 2.51, 7.835], [8.149, 4.556, 4.281], [6.767, 0.0, 0.01], [1.506, 0.577, 8.975], [9.513, 3.643, 8.773], [6.695, 6.613, 5.777], [10.423, 9.585, 3.585], [10.037, 3.772, 2.759], [3.312, 6.14, 9.305], [6.515, 2.708, 5.225]], "Si": [[9.251, 9.989, 8.002], [1.956, 5.282, 8.899], [10.414, 2.631, 3.894], [3.859, 0.804, 5.418], [5.051, 6.378, 5.948], [8.499, 3.267, 5.374], [8.3, 4.677, 8.297], [5.567, 8.099, 0.774], [8.639, 4.604, 2.631], [8.828, 9.114, 3.842], [9.578, 3.196, 10.381], [6.129, 3.547, 6.623], [3.135, 4.389, 3.47], [7.991, 0.912, 3.351], [6.978, 2.687, 1.15], [0.003, 0.148, 2.423], [3.519, 7.271, 3.118], [0.957, 4.791, 5.92], [8.409, 7.27, 1.505], [4.346, 1.839, 8.166], [10.358, 6.859, 7.656], [0.472, 0.621, 10.23]], "Zr": [[0.514, 8.459, 9.954], [8.629, 6.192, 5.53], [3.637, 3.086, 0.436], [2.965, 9.344, 1.23]]}}, "run_times": ["melt and quench on the learned potential PET-MAD-S 1.6 (with VASP's single points, to correct its pressure), 6 runs (97 to 102 atoms): 3,071 to 6,749 s each on 4 vCPUs (AMD EPYC, Intel Xeon).", "r²SCAN+rVV10 relaxation in VASP, 6 runs (97 to 102 atoms): 285 to 573 s each on 16 vCPUs (AMD EPYC).", "r²SCAN response to a field in VASP, 4 runs (97 to 102 atoms): 928 to 1,617 s each on 16 vCPUs (AMD EPYC).", "r²SCAN+rVV10 force constants in VASP, 4 runs (97 to 102 atoms): 465 to 506 s each on 16 vCPUs (AMD EPYC).", "r²SCAN+rVV10 elastic constants in VASP, 6 runs (97 to 102 atoms): 695 to 1,427 s each on 16 vCPUs (AMD EPYC).", "HSE06 levels in VASP, 4 runs (97 to 102 atoms): 126 to 212 s each on 16 vCPUs (AMD EPYC, Intel Xeon).", "r²SCAN optical spectrum in VASP, 4 runs (97 to 102 atoms): 449 to 605 s each on 16 vCPUs (AMD EPYC)."]}